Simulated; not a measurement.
{"formula": "CsPuSnSe3", "space_group": "P2_1/m", "property": "Bader charges", "method": {"name": "r²SCAN+rVV10, with Bader's analysis of the density", "program": "our DFT code", "known_error": "In our tests on over 100 crystals, our DFT code's and VASP's mean charges of an element differed by 0.01 e in the median, and by about 0.3 e at most, in perchlorates, where our DFT code's match a calculation with all the electrons."}, "notes": ["Sites are numbered by element in the order of the structure's list, and are given only where an element's atoms differ by 0.05 e or more.", "A Bader charge is not an oxidation state: in a salt it's usually smaller, and in an alloy it also counts how the atoms share the space.", "Our own script averages the atoms' charges, and gives any maximum of the density on a bond between two like atoms of a non-metal or metalloid to those atoms.", "The values leave out spin–orbit coupling.", "The remaining notes are on the crystal's structure and ground state.", "A partly filled 5f shell has several states in r²SCAN, and a calculation can end in one that is up to 0.1 eV per atom above the lowest, with another gap and another ranking of the magnetic orders.", "r²SCAN puts the filled 5f levels of plutonium too high and the empty ones too low, so the real gap may be much wider than r²SCAN's.", "The ground state's two gaps alone don't show whether spin–orbit coupling has inverted the bands.", "r²SCAN+rVV10 can choose the wrong magnetic order, or give one to a crystal that really has none."], "caution": "The crystal's structure or ground state is in some doubt; see the notes after the results.", "structure": {"cell": {"a": 9.158, "b": 4.259, "c": 11.56, "beta": 109.69}, "sites": [["Cs", "2e", 0.2281, 0.25, 0.2674], ["Pu", "2e", 0.6381, 0.25, 0.1535], ["Sn", "2e", 0.1377, 0.25, 0.5603], ["Se", "2e", 0.1228, 0.25, 0.7839], ["Se", "2e", 0.5906, 0.25, 0.8944], ["Se", "2e", 0.6594, 0.25, 0.4151]], "relaxed_in": "r²SCAN+rVV10", "starting_structure": "a calculated one from the Alexandria database"}, "values": {"mean_charges_e": {"Cs": 0.8, "Pu": 1.73, "Sn": 0.72, "Se": -1.08}, "charges_of_unlike_sites_e": {"Se1": -1.07, "Se2": -1.22, "Se3": -0.97}, "mean_basin_volumes_Å3": {"Cs": 39.2, "Pu": 21.6, "Sn": 25.7, "Se": 38.9}}, "ground_state": {"method": "r²SCAN+rVV10", "program": "our DFT code", "energy_above_hull_meV_per_atom": 19, "magnetic_order": "ferromagnetic", "kind_of_order_is_decided_in_this_method": false}, "notes_on_the_results": {"notes": ["The basins leave out 4% of the cell, where the density is under 0.001 electrons per bohr³.", "The remaining notes are on the crystal's structure and ground state.", "The ground state's moments on plutonium are the spins alone, without the orbital moments that spin–orbit coupling brings. The real moments on plutonium, and their order, may be quite different, or they may vanish.", "The magnetic order is undecided, since the lowest states are too close to rank with confidence."]}, "run_times": {"this_property": ["Our DFT code, r²SCAN+rVV10 single point with Bader charges (12 atoms, 128 k-points, spin-polarised): 1.8 min on 16 vCPUs (AMD EPYC)."]}}